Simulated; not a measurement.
{"property": "capture of carriers at a defect's level", "host": "zinc-blende GaAs", "formula": "GaAs", "space_group": "F-43m", "defect": "O on a site of As next to a vacancy of As", "symbol": "O_As–v_As", "level": "(0/-1)", "series": ["Capture at the levels of O_As–v_As in zinc-blende GaAs", "Capture at the (0/-1) level of O_As in zinc-blende GaAs, alone and with a neighbouring defect", "Capture at the (0/-1) level of v_As in zinc-blende GaAs, alone and with a neighbouring defect"], "method": "Every value is calculated by DFT, and not measured, in our plane-wave PAW DFT code. Each is under its method's name: the screened hybrid HSE06; DD-r²SCAN, which is r²SCAN with a share of 1/ε∞ = 0.086 of unscreened exact exchange; the middle-range hybrid HISS; or plain r²SCAN, whose gap is too narrow. The cell has 216 sites, on r²SCAN's lattice, with one mean-value k-point and smooth cutoffs centred on 510 eV (HSE06 and HISS) and 540 eV (DD-r²SCAN and r²SCAN). The defect's runs and the band edges take large frozen cores for As. Each charge's start came from a search of many sites, shapes and spins in r²SCAN and HSE06, on an earlier build. HSE06 relaxed those starts. To find two states that a downhill path joins, one charge's structure is then given the other charge and relaxed. Each method relaxed both states at those spins, and followed each along the line through the minima, with closed shells kept unpolarised. Lower electronic states were searched for at both minima's structures, and not at the other points. The points take a looser SCF tolerance than the default, which moved a test's energy by under 0.2 meV. Where the carrier leaves its orbital on the defect, the difference of the two curves is extended as a straight line. Levels have Kumagai and Oba's correction (Phys. Rev. B 89, 195205), and count from that method's own band edges. The ions beyond the cell are added, as a second vibration that a point charge displaces, to the relaxation energies, Huang–Rhys factors, light, barriers and cross-sections. Cross-sections follow Alkauskas, Yan and Van de Walle (Phys. Rev. B 90, 075202), on each method's anharmonic curves. All take HSE06's electron–phonon coupling with the bands within 26 meV of the edge, uncorrected for the cell's charge, and a point charge's Sommerfeld factor at HSE06's harmonic mean mass. That analysis is by our own code. There is no spin–orbit coupling, dispersion term, vibrational entropy or narrowing of the gap by vibrations.", "lab_check": {"result": "This kind missed most of the marks that were set before it was compared with measurements. Only its levels passed. The figures are HSE06's, mostly for Si, Ge and GaN, and no gate oxide or silicon nitride was checked.", "levels": "Passed in HSE06 and DD-r²SCAN, and missed in the other two. 55 of 57 were found, and missed by 0.13 eV on average (10% of the gap), and by up to 0.67. DD-r²SCAN's missed by 0.13, HISS's by 0.18 and r²SCAN's by 0.28. Differences within a host missed by 0.14 eV, which is 90% of their mean size, though those over 0.2 eV had the right sign in 93% of pairs. The only three in oxides (Ga₂O₃ and ZnO) were all about 0.4 eV too shallow (34 to 71% of their depth). HSE06's gaps of GaN and AlN are 8% too narrow, and the other hybrids' 5 to 16% too wide. Oxides' gaps may be further off.", "relaxation_energies": "Missed. 20 were too large by 0.17 eV on average (53% of the measured mean), as an offset and not a factor, and the other hybrids' were larger still. In GaN about 0.07 eV of that comes from how the measured ones are defined. Changes within a host were good to 28%, and those over 0.1 eV had the right sign in 96% of pairs. Ten phonon energies were 37% too low, largely as they leave out the ions beyond the cell.", "light": "Missed. All 16 energies were too low, by 0.45 eV on average (17%; DD-r²SCAN's missed by 12% and HISS's by 11%) and by up to 1.3 in ZnO, though changes over 0.2 eV within a host all had the right sign. Ten widths in GaN were within 11% on average, but their order was unreliable.", "cross_sections": "Missed badly. 30 of 44 got a value. The 16 that release under three times their relaxation energy were off by a median factor of 10, and by up to 10⁵. The other 14 were off by a median factor of about 6,000, and by up to 10¹⁰ or more, nearly all too low, as were all 7 at attractive centres.", "barriers": "Missed. The cross-sections' own had a value for only 11, which missed by 0.02 eV on average, or as much as their size. Of the 16 classical barriers on the curves, 8 were under 0.1 eV, and the rest were 0.12 to 2.3 eV. So a high barrier or a small cross-section here doesn't show that the real capture is slow."}, "known_error": "A random sample, of 69 levels of 25 defects, was repeated in HSE06 in a cell about twice as large, at one k-point. In gaps over 2 eV the levels moved by 0.3% of the gap on average, the relaxation energies by 1.5% of their mean and the barriers by 5% of theirs. In narrower gaps those were 1.3%, 7% and 27%, the last mostly in a few cases. Cross-sections typically moved under twofold, but at worst by over 10⁵ (in Ge). By the later, fuller set of those repeats, about one in nine distances between the minima, and one in seven Huang–Rhys factors, moved by 10% or more. Searching 26 crossings in all coordinates changed their barriers by about 20% of their mean, and lowered 5 by over 0.1 eV. In a small cell, VASP's HSE06 repeated 172 sums of the two relaxation energies to 0.3% of their mean in the wider gaps, and to 0.5% in the narrower. In one more it ended in another electronic state, and was 55% higher. A barrier that rests on an extended curve is rough. Searching 61 defects again, with three times the random moves, found a lower state at 7 of their 183 stable charges (4%).", "definitions": "Q is the mass-weighted distance along the straight line from the higher charge's minimum (x = 0) to the lower's (x = 1). A charge's relaxation energy is its energy at the other's structure above its own minimum. Its phonon energy is from the cell's curvature along Q about that minimum, and its Huang–Rhys factor counts the phonons in its relaxation. A barrier on the curves is the least classical energy at which the two states meet, with the carrier at its band's edge. Tunnelling or a crossing off the line can make a real activation energy far lower, and a repulsive centre's field adds to it. Marcus's is (released − λ)²/4λ, for the mean relaxation energy λ, where the two are within twofold. A capture is inverted if it releases more than the final charge's relaxation energy. Light's energies are vertical ones, between the level and that band's edge. They're given where they lie in the gap and both charges keep the carrier on the defect, and don't show that it glows. A width is at half height, for a Gaussian. It takes one vibration along the line for all those in the cell, and so is narrower than they would give wherever soft and stiff ones both take part. A cross-section is for direct capture by many phonons alone, into one final structure, and is the coefficient over √(3kT/m), with the density-of-states mass. It leaves out capture through excited or hydrogen-like states, other vibrations, Auger capture and light, so a real one can be far larger. The carrier is taken to be in its band, though many oxides trap holes by themselves. A host's atom between the sites, with an empty site beside it, has sometimes just swung aside by about 1 Å, with its bonds whole. A small v is a vacancy.", "notes_with_values_in_HSE06_unless_they_name_another_method": ["Some of these results are doubtful; see the notes after them."], "band_gap_eV": {"HSE06": 1.35, "DD-r²SCAN": 1.35, "HISS": 1.72, "r²SCAN": 0.96}, "level_above_valence_band_eV": {"HSE06": 1.21, "DD-r²SCAN": 1.15, "HISS": 1.45, "r²SCAN": 0.92}, "distance_between_the_minima_u½Å": {"HSE06": 4.32, "DD-r²SCAN": 4.26, "HISS": 4.3, "r²SCAN": 4.11}, "longest_move_of_an_atom_Å": {"HSE06": 0.43, "DD-r²SCAN": 0.43, "HISS": 0.44, "r²SCAN": 0.41}, "part_of_each_relaxation_energy_from_ions_beyond_the_cell_eV": 0.01, "states": [{"charge": 0, "net_spin_μB": 0, "structure_in_HSE06": "One Ga lies between the sites, with 2 As at 2.51 Å and 1 Ga at 2.57 Å. One O lies 0.59 Å from a 4-fold site of As, with 3 Ga at 1.99 Å. A 4-fold site of Ga is empty, 1.33 Å from the Ga and 3.04 Å from the O. A 4-fold site of As is empty, 1.84 Å from the Ga and 4.50 Å from the O. The two empty sites are 2.45 Å apart. Those two atoms are 4.30 Å apart. Of the host's other atoms, these have drawn together: Ga–Ga from 4.01 to 2.90 Å.", "relaxation_energy_eV": {"HSE06": 0.37, "DD-r²SCAN": 0.36, "HISS": 0.41, "r²SCAN": 0.32}, "phonon_energy_meV": {"HSE06": 12, "DD-r²SCAN": 13, "HISS": 13, "r²SCAN": 12}, "Huang_Rhys_factor": {"HSE06": 29.0, "DD-r²SCAN": 28.0, "HISS": 31.0, "r²SCAN": 25.0}}, {"charge": -1, "net_spin_μB": 1, "structure_in_HSE06": "One Ga lies between the sites, with 2 As at 2.58 Å and 3 Ga at 2.62 to 3.20 Å. One O lies 0.60 Å from a 4-fold site of As, with 3 Ga at 1.98 to 1.99 Å. A 4-fold site of Ga is empty, 1.08 Å from the Ga and 3.05 Å from the O. A 4-fold site of As is empty, 1.61 Å from the Ga and 4.51 Å from the O. The two empty sites are 2.45 Å apart. Those two atoms are 3.94 Å apart. Of the host's other atoms, these have drawn together: Ga–Ga from 4.01 to 2.77 Å.", "relaxation_energy_eV": {"HSE06": 0.34, "DD-r²SCAN": 0.35, "HISS": 0.39, "r²SCAN": 0.3}, "phonon_energy_meV": {"HSE06": 13, "DD-r²SCAN": 13, "HISS": 14, "r²SCAN": 13}, "Huang_Rhys_factor": {"HSE06": 26.0, "DD-r²SCAN": 25.0, "HISS": 27.0, "r²SCAN": 23.0}}], "electron_capture": {"reaction": "O_As–v_As(0) + e⁻ → O_As–v_As(-1)", "centre": "neutral", "energy_released_eV": {"HSE06": 0.14, "DD-r²SCAN": 0.2, "HISS": 0.27, "r²SCAN": 0.04}, "barrier_on_the_curves_eV": {"HSE06": 0.03, "DD-r²SCAN": 0.02, "HISS": 0.01, "r²SCAN": 0.06}, "Marcus's_barrier_eV": {"HSE06": 0.03, "DD-r²SCAN": 0.02, "HISS": 0.01, "r²SCAN": 0.06}, "absorbed_light_that_frees_the_carrier_eV": {"HSE06": 0.51, "DD-r²SCAN": 0.55, "HISS": 0.68, "r²SCAN": 0.36}, "direct_multiphonon_cross_section_at_300_K_cm²": {"HSE06": 4.9e-16, "DD-r²SCAN": 1e-15, "HISS": 1.6e-15, "r²SCAN": 9.7e-17}, "its_range_among_the_hybrids_in_decades": 0.5, "in_HSE06": {"coupling_eV_per_u½Å": 0.0079, "coupling_taken_at": "O_As–v_As(-1)", "Sommerfeld_factor_at_300_K": 1.0, "coefficient_at_300_K_cm³_per_s": 2.3e-08, "cross_section_cm²": {"150 K": 3e-16, "450 K": 4.9e-16}, "its_activation_energy_near_300_K_eV": 0.01}}, "hole_capture": {"reaction": "O_As–v_As(-1) + h⁺ → O_As–v_As(0)", "centre": "attractive", "energy_released_eV": {"HSE06": 1.21, "DD-r²SCAN": 1.15, "HISS": 1.45, "r²SCAN": 0.92}, "barrier_rests_on_an_extended_curve_in": "HSE06, DD-r²SCAN, HISS and r²SCAN", "barrier_on_the_curves_eV": {"HSE06": 0.6, "DD-r²SCAN": 0.58, "HISS": "over 0.5", "r²SCAN": 0.38}, "Marcus's_barrier_eV": {"HSE06": 0.51, "DD-r²SCAN": 0.46, "HISS": 0.69, "r²SCAN": 0.3}, "emitted_light_eV": {"HSE06": 0.84, "DD-r²SCAN": 0.79, "HISS": 1.04, "r²SCAN": 0.6}, "its_width_at_0_K_eV": {"HSE06": 0.16, "DD-r²SCAN": 0.16, "HISS": 0.18, "r²SCAN": 0.15}, "doubts_on_the_cross_section": "In HSE06 the capture releases over three times its relaxation energy, where one vibration gives far too little, and other routes usually take over. An attractive centre often captures much faster through its hydrogen-like states.", "direct_multiphonon_cross_section_at_300_K_cm²": {"HSE06": 1.1e-22, "DD-r²SCAN": 2.5e-22, "r²SCAN": 1.5e-19}, "its_range_among_the_hybrids_in_decades": 0.4, "in_HSE06": {"coupling_eV_per_u½Å": 0.0042, "coupling_taken_at": "O_As–v_As(0)", "Sommerfeld_factor_at_300_K": 4.5, "coefficient_at_300_K_cm³_per_s": 1.6e-15, "cross_section_cm²": {"150 K": "under 1e-24", "450 K": 2e-20}, "its_activation_energy_near_300_K_eV": 0.37}}, "agreement_between_methods": {"the_level_lies": {"in the gap's upper half": "HSE06, DD-r²SCAN, HISS and r²SCAN"}, "the_lower_barrier_on_the_curves_is": {"the electron's": "HSE06, DD-r²SCAN and r²SCAN"}, "the_electron's_capture_is": {"not inverted": "HSE06, DD-r²SCAN, HISS and r²SCAN"}, "the_hole's_capture_is": {"inverted": "HSE06, DD-r²SCAN, HISS and r²SCAN"}, "range_of_λ_among_the_hybrids_as_percent_of_its_mean": 13}, "atoms_in_HSE06": {"orbital_that_takes_the_carrier": "By Löwdin's projections at x = 0.5 and one k-point, which can make like atoms differ, it has 34% on Ga1 (mostly p) and 9% on Ga7 (mostly p), and 12% on the half of the atoms that is furthest from the defect.", "bonds_and_near_distances_that_change_most_Å_from_0_to_-1": ["Ga1–Ga6 3.486 → 3.180", "Ga1–Ga5 3.485 → 3.202", "Ga6–Ga7 3.865 → 3.691", "Ga6–Ga5 2.900 → 2.769", "Ga1–As2 2.509 → 2.579", "Ga1–As1 2.509 → 2.576", "Ga1–Ga7 2.567 → 2.623", "As4–Ga7 2.519 → 2.572", "Ga6–As3 2.633 → 2.673"], "shortest_distances_between_a_vacancy's_neighbours_Å": ["Ga–Ga 2.57 → 2.62 (4.01 in the perfect crystal)", "Ga–Ga 2.90 → 2.77 (4.01 in the perfect crystal)", "Ga–Ga 3.49 → 3.18 (4.01 in the perfect crystal)", "Ga–Ga 3.48 → 3.20 (4.01 in the perfect crystal)", "Ga–Ga 3.87 → 3.69 (4.01 in the perfect crystal)", "Ga–Ga 3.86 → 3.70 (4.01 in the perfect crystal)"], "columns": "atom | place at x = 0, in Å from the defect's middle | move to x = 1, in Å | moments at x = 0 and 1, in μB | Bader charges likewise", "nearest_atoms": ["Ga1 | 1.00 0.77 -0.77 | -0.38 -0.16 0.15 | 0.00 0.31 | 0.46 0.33", "O1 | -1.03 -1.90 1.90 | 0.00 -0.01 0.01 | 0.00 0.01 | -1.31 -1.31", "Ga2 | 0.41 -2.87 2.87 | 0.01 0.00 0.00 | 0.00 0.00 | 1.09 1.08", "Ga3 | -2.01 -0.46 2.86 | 0.01 0.01 -0.01 | 0.00 0.01 | 1.08 1.08", "Ga4 | -2.01 -2.86 0.46 | 0.01 0.01 -0.01 | 0.00 0.01 | 1.08 1.08", "Ga5 | -2.09 2.27 -0.22 | -0.02 -0.04 -0.05 | 0.00 0.05 | 0.55 0.56", "Ga6 | -2.09 0.22 -2.27 | -0.01 0.05 0.05 | 0.00 0.05 | 0.55 0.56", "As1 | 2.08 -1.43 -1.29 | 0.01 0.02 0.03 | 0.00 0.05 | -0.83 -0.81", "As2 | 2.08 1.30 1.43 | 0.00 -0.03 -0.03 | 0.00 0.04 | -0.83 -0.81", "Ga7 | 0.95 2.59 -2.59 | -0.09 -0.12 0.12 | 0.00 0.10 | 0.66 0.54", "As3 | -0.76 -1.34 -3.92 | 0.01 0.02 0.03 | 0.00 0.00 | -0.78 -0.78", "As4 | -0.63 3.98 -3.98 | 0.02 -0.01 0.01 | 0.00 0.02 | -0.80 -0.80"]}, "curves_in_HSE06": {"columns": "x | Q in u½Å | the cell's energy in eV above its own minimum, of O_As–v_As(0) | of O_As–v_As(-1). Brackets mark a point that the curve leaves out, as one charge's electrons are changing their state there or before it, and a dash one that wasn't obtained.", "points": ["-2.70 | -11.68 | 2.183 | –", "-2.01 | -8.70 | 1.269 | –", "-1.32 | -5.72 | 0.572 | –", "-0.63 | -2.73 | 0.135 | (0.614)", "0.00 | 0.00 | 0.000 | 0.326", "0.25 | 1.08 | 0.022 | 0.193", "0.50 | 2.16 | 0.088 | 0.089", "0.75 | 3.24 | 0.200 | 0.023", "1.00 | 4.32 | 0.355 | 0.000", "1.62 | 7.00 | 0.926 | 0.149", "2.24 | 9.67 | (1.695) | 0.597", "2.91 | 12.57 | (2.275) | 1.206", "3.60 | 15.55 | – | 1.928"]}, "host_crystal": {"primitive_cell_Å": ["2.8340 -2.8341 0.0000", "-2.8340 0.0000 -2.8340", "2.8340 2.8341 0.0000"], "supercell_matrix": [[3, 6, 3], [3, 0, 3], [3, 0, -3]], "nearest_image_Å": 17, "means_over_directions_in_r²SCAN": {"optical_permittivity": 11.67, "static_permittivity": 13.6, "mean_longitudinal_optical_phonon_meV": 36}, "masses_of_one_band_and_valley_in_HSE06": {"electron": {"density_of_states": 0.061, "harmonic_mean": 0.061}, "hole": {"density_of_states": 0.58, "harmonic_mean": 0.13}}}, "notes_on_the_results": {"notes_with_values_in_HSE06_unless_they_name_another_method": ["O_As–v_As(-1) is never the lowest charge (a negative U), by at least 0.06 eV: 0 and -2 are equal at 1.15 eV from the valence band's edge.", "The search for starts, in HSE06 or r²SCAN, met a state well under its own lowest O_As–v_As(-1), at this charge or another, in which the host had rearranged further or another defect had formed. That state wasn't taken as a start.", "In this host bonds that should be equal can come out slightly unequal. "]}, "run_times": ["HSE06 relaxation and search for lower electronic states in our DFT code, 3 runs (215 atoms): 48 to 69 s each on one H100.", "HSE06 in our DFT code: both charges' relaxations, the points of both curves, and the searches for lower electronic states (215 atoms): 498 s on one H100.", "HSE06 relaxation of the perfect supercell, and band edges in the primitive cell, in our DFT code (216 atoms): 16 s on one H100.", "HSE06 electron–phonon couplings with the band edges in our DFT code (215 atoms): 560 s on one H100.", "DD-r²SCAN in our DFT code: both charges' relaxations, the points of both curves, and the searches for lower electronic states (215 atoms): 552 s on one H100.", "DD-r²SCAN relaxation of the perfect supercell, and band edges in the primitive cell, in our DFT code (216 atoms): 33 s on one H100.", "HISS in our DFT code: both charges' relaxations, the points of both curves, and the searches for lower electronic states (215 atoms): 521 s on one H100.", "HISS relaxation of the perfect supercell, and band edges in the primitive cell, in our DFT code (216 atoms): 32 s on one H100.", "r²SCAN in our DFT code: both charges' relaxations, the points of both curves, and the searches for lower electronic states (215 atoms): 3,290 s on 32 vCPUs (AMD EPYC 9755).", "r²SCAN relaxation of the perfect supercell, and band edges in the primitive cell, in our DFT code (216 atoms): 182 s on 32 vCPUs (Intel Xeon)."]}